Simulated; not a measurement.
{"formula": "Sm3ReO7", "space_group": "Amm2", "property": "surface energy and band edges", "of": {"face": "(1 1 1)", "terminations": ["Sm, with 2 O at 0.49 Å beneath it as cut", "ReO, with O at 0.13 Å beneath it as cut"]}, "method": {"name": "r²SCAN on a slab", "program": "our DFT code"}, "notes": ["The cut breaks 17.4 Sm–O (2.27 to 3.19 Å) and 3.2 Re–O (1.90 to 1.99 Å) bonds per nm², for the two new faces together.", "The slab's two sides differ, so its energy and stress are their means, and any pair of numbers is in the order of the terminations.", "The slab is bare and stoichiometric. A learned potential (PET-OMat) chose its cut and starting positions, from which r²SCAN relaxed it, with its middle held.", "The values leave out spin–orbit coupling.", "The remaining notes are on the crystal's structure and ground state.", "Sm is calculated as trivalent, with its 4f electrons held in the core, so their moment and levels are left out. Its PAW file is pslibrary's, regenerated with an added f projector that was set by agreement with VASP.", "Sm's empty 4f level may really lie below the conduction band, and narrow the gap.", "r²SCAN can choose the wrong magnetic order, or give one to a crystal that really has none."], "caution": "Some of these results are doubtful; see the notes after them.", "values": {"mean_surface_energy_J_per_m2": null, "ionisation_energy_eV": null, "electron_affinity_eV": null}, "structure": {"cell": {"a": 7.507, "b": 10.676, "c": 7.527}, "sites": [["Sm", "4c", 0.2469, 0, 0], ["Sm", "4d", 0, 0.2209, 0.3373], ["Sm", "4e", 0.5, 0.2257, 0.7416], ["Re", "4c", 0.2523, 0, 0.541], ["O", "2a", 0, 0, 0.4603], ["O", "2b", 0.5, 0, 0.6361], ["O", "4d", 0, 0.1341, 0.0625], ["O", "4e", 0.5, 0.1314, 0.0186], ["O", "8f", 0.2126, 0.1245, 0.7367], ["O", "8f", 0.2918, 0.1324, 0.377]], "relaxed_in": "r²SCAN", "starting_structure": "a calculated one from the Materials Project", "slab": {"atoms": 220, "thickness_A": 23.8, "surface_cell": {"a": 6.53, "b": 19.53, "gamma": 96.3}}}, "ground_state": {"method": "r²SCAN", "program": "our DFT code", "energy_above_hull_meV_per_atom": 29, "magnetic_order_without_4f_moments": "antiferromagnetic"}, "notes_on_the_results": {"notes": ["Those differ slightly, which adds to the error of any difference between the runs, and can by itself fail a check.", "The slab, or the cell that it's set against, may not have kept the crystal's state of spins and orbitals, since the slab has under a quarter of that cell's gap. So its figures are unreliable, and none is given as a value.", "The remaining notes are on the crystal's structure and ground state.", "The crystal's relaxation began in space group Cmcm with 22 atoms in the primitive cell, and didn't keep that symmetry.", "Without a U, the gap in r²SCAN of a compound with moments on an open d shell can be several times too narrow.", "The ground state leaves out spin–orbit coupling, which is strong on Re, and can change or remove the moments, and with them the order and any gap."], "on_the_method": {"known_error": "None applies, since it gives no value."}}, "run_times": {"this_property": ["The learned potential PET-OMat, first guess at the structure, which DFT may not use (44 atoms): 9 s on 4 vCPUs (AMD EPYC).", "The learned potential PET-OMat, screening and relaxations of candidate slabs, 6 runs: from 8 s (at most 96 atoms) to 12 min (at most 200 atoms, 9 faces) on 16 vCPUs, summing to 24 min.", "Our DFT code, r²SCAN single point, 17 runs (spin-polarised): from 99 s (44 atoms, 60 k-points) to 52 min (220 atoms, 10 k-points, cell with vacuum) on 16 vCPUs, summing to 4.5 h.", "Our DFT code, r²SCAN single point, 9 runs (spin-polarised): from 13 min (132 atoms, 36 k-points, cell with vacuum) to 65 min (220 atoms, 27 k-points, cell with vacuum) on 32 vCPUs (Intel Xeon), summing to 5.3 h.", "Our DFT code, r²SCAN relaxation in a fixed cell, 5 runs (spin-polarised, cell with vacuum): from 4.9 min (88 atoms, 8 k-points, 14 steps) to 31 min (88 atoms, 8 k-points, 15 steps) on 16 vCPUs, summing to 97 min.", "Our DFT code, r²SCAN relaxation in a fixed cell, 4 runs (spin-polarised, cell with vacuum): from 29 min (132 atoms, 12 k-points, 8 steps) to 39 min (176 atoms, 18 k-points, 14 steps) on 32 vCPUs (Intel Xeon), summing to 2.4 h.", "Our DFT code, r²SCAN single point with band energies, 2 runs (176 atoms, 45 k-points, bands at 17 k-points, spin-polarised, cell with vacuum): 36 to 42 min each on 32 vCPUs (Intel Xeon).", "Our DFT code, r²SCAN single point with band energies (22 atoms, 36 k-points, bands at 1 k-point, spin-polarised): 52 s on 4 vCPUs (Intel Xeon).", "Our DFT code, r²SCAN single point with band energies (22 atoms, 64 k-points, bands at 1 k-point, spin-polarised): 27 s on 16 vCPUs (Intel Xeon).", "Our DFT code, HSE06 single point with band energies (22 atoms, 36 k-points, bands at 2 k-points, spin-polarised): 7.2 min on 16 vCPUs (Intel Xeon).", "Our DFT code, HSE06 single point, unfinished (88 atoms, 8 k-points, spin-polarised, cell with vacuum): 13 h on 32 vCPUs (Intel Xeon).", "Our DFT code, r²SCAN single point (264 atoms, 8 k-points, spin-polarised, cell with vacuum): 1.7 h on 32 vCPUs (Intel Xeon).", "Our DFT code, r²SCAN single point, out of memory, 2 runs (264 atoms, 24 k-points, spin-polarised, cell with vacuum): 16 to 18 s each on 16 vCPUs (Intel Xeon).", "Our DFT code, HSE06 single point, out of memory (132 atoms, 8 k-points, spin-polarised, cell with vacuum): 2.1 min on 16 vCPUs (Intel Xeon).", "Together these used 848 vCPU-hours.", "These runs were for 8 cuts of its faces together."]}}